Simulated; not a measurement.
{"formula": "Li5SbS3I2", "space_group": "Pnnm", "property": "elastic stiffness", "method": {"name": "r²SCAN, from the stresses under small strains with the atoms relaxed, at 0 K", "program": "dft", "known_error": "In our tests of r²SCAN on semiconductors and insulators without moments, the bulk modulus was typically 6% from the measured one (167 crystals), and the shear modulus 4%, mostly too high (57)."}, "notes": ["The values leave out spin–orbit coupling.", "The remaining notes are on the crystal's structure and ground state.", "The gap in r²SCAN is typically 20 to 30% too narrow, by our tests."], "caution": "Some of these results are doubtful; see the notes after them.", "structure": {"cell": {"a": 10.453, "b": 13.536, "c": 7.539}, "sites": [["Li", "4g", 0.1878, 0.0386, 0], ["Li", "8h", 0.0611, 0.4026, 0.231], ["Li", "8h", 0.2016, 0.748, 0.2509], ["Sb", "4g", 0.2999, 0.5052, 0], ["S", "4g", 0.2008, 0.3404, 0], ["S", "8h", 0.1715, 0.5671, 0.2481], ["I", "4g", 0.0572, 0.8582, 0], ["I", "4g", 0.4275, 0.7627, 0]], "relaxed_in": "r²SCAN", "starting_structure": "a measured one from the Crystallography Open Database"}, "values": {"bulk_modulus_GPa": null, "shear_modulus_GPa": null, "young_modulus_GPa": null, "poisson_ratio": null, "elastically_stable": null, "elastic_constants_GPa": null, "density_g_per_cm3": 3.15}, "ground_state": {"method": "r²SCAN", "program": "dft", "energy_above_hull_meV_per_atom": 0, "magnetic_order": "none"}, "notes_on_the_results": {"notes": ["A strain of about 1% moves atoms by up to 0.33 Å, too far for the stresses to be taken as linear in it, so there are no reliable elastic constants. The crystal is very soft along that motion, or unstable. Atoms of the site Li3, counting that element's sites in the structure's order, move furthest, one of them roughly along [101], under the strain ε₂ = +1%, ε₅ = −1.5% (x along a and y in the plane of a and b).", "A linear fit to the stresses all the same gives, in GPa, C₁₁ = 35.3, C₁₂ = 16.6, C₁₃ = 9.8, C₂₂ = 41.3, C₂₃ = 12.3, C₃₃ = 44.1, C₄₄ = 9.2, C₅₅ = 3.3, C₆₆ = 15.6 (atoms relaxed under strains of about 1%, x along a and y in the plane of a and b). Hill's mean of those gives a bulk modulus of 21.9 GPa and a shear modulus of 9.6 GPa. These numbers may be far off, and don't count as results.", "The remaining notes are on the crystal's structure and ground state.", "The competing phase LiI in space group P6_3mc has its ions in tetrahedra, and isn't the usual form, which is rock salt."]}, "run_times": {"this_property": ["r²SCAN relaxation in a fixed cell for the elastic constants, 6 runs (44 atoms, 24 k-points): from 31 s (6 steps) to 75 s (5 steps) on 16 vCPUs, summing to 4.7 min."]}}